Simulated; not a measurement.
{"formula": "NaSiBO4", "space_group": "P6_3", "property": "orbital make-up of the electronic states", "method": {"name": "r²SCAN, with Löwdin's projections of the states", "program": "our DFT code", "known_error": "In our tests on 61 crystals, our DFT code and VASP agreed within 0.05 eV on a centre and 1 point on a share nine times in ten, but another choice of orbitals often changes a share by 10 to 60% of itself, and typically moves a centre by 0.1 eV, or by 0.3 for an early metal's d and 0.7 for a metal's p."}, "notes": ["Our DFT code projects the states on free atoms' orbitals, made orthogonal by Löwdin's method, and our own script averages over energy, so counts and shares are approximate.", "A shell's centre is the mean energy of the middle 80% of its filled states, over all its element's atoms, and its marks are the means around their 10% and 90% points. Its count includes its share of the bonds, so a formally empty shell has one too.", "What a shell has below the lowest energy that is counted, as in the 2s bands of N, O and F, is left out, so its count can be short.", "Energies are from the valence-band top, and states are counted down to −12 eV. A shell may have gaps between its marks, so its centre is a mean and needn't be a level. Weight in a distant band can pull a mark far out, and the centre too.", "The shares of the highest filled and the lowest empty state are means over any states that are degenerate with them. Those within 0.3 eV can differ, since a flatter band nearby can outweigh that state.", "The remaining notes are on the crystal's structure and ground state.", "A real form can lie above another if it is made at high pressure or temperature. DFT can also misrank two forms, as r²SCAN puts rutile above anatase, and hcp Co above bcc.", "The gap in r²SCAN is typically 20 to 30% too narrow, by our tests."], "caution": "Some of these results are doubtful; see the notes after them.", "values": {"filled_shells": {"Si 3p": {"electrons_per_atom": 1.0, "centre_eV": -4.76, "lower_mark_eV": -7.2, "upper_mark_eV": -1.9}, "B 2p": {"electrons_per_atom": 1.1, "centre_eV": -5.76, "lower_mark_eV": -7.3, "upper_mark_eV": -3.3}, "O 2p": {"electrons_per_atom": 5.1, "centre_eV": -2.9, "lower_mark_eV": -7.0, "upper_mark_eV": -0.6}}, "shares_within_0.3_eV_of_the_valence_band_top_percent": {"O 2p": 98, "Si 3p": 1, "the rest": 1}, "shares_within_0.3_eV_of_the_conduction_band_bottom_percent": {"O 2p": 3, "Si 3p": 1, "B 2p": 1, "the rest": 95}, "shares_of_the_highest_filled_state_percent": {"O 2p": 99, "the rest": 1}, "shares_of_the_lowest_empty_state_percent": {"O 2p": 1, "Si 3p": 1, "the rest": 98}}, "structure": {"cell": {"a": 8.031, "c": 7.693}, "sites": [["Na", "2a", 0, 0, 0], ["Na", "2b", "1/3", "2/3", 0.0326], ["Na", "2b", "1/3", "2/3", 0.464], ["Si", "6c", 0.0221, 0.339, 0.7187], ["B", "6c", 0.0184, 0.3383, 0.3387], ["O", "6c", 0.0731, 0.5295, 0.2642], ["O", "6c", 0.0933, 0.3677, 0.5184], ["O", "6c", 0.1127, 0.2521, 0.2401], ["O", "6c", 0.1903, 0.7902, 0.8401]], "relaxed_in": "r²SCAN", "starting_structure": "a calculated one from the Materials Project"}, "ground_state": {"method": "r²SCAN", "program": "our DFT code", "energy_above_hull_meV_per_atom": 9, "magnetic_order": "none"}, "notes_on_the_results": {"notes": ["The rest of the states lies in shells that aren't named, such as most elements' outer s, or in no orbital, as between the atoms. At the conduction-band bottom it is so large that the named shells are a poor description. Most metals' empty p shells aren't projected on, so their neighbours' counts and shares take in part of that weight.", "The remaining notes are on the crystal's structure and ground state.", "The crystal lies 9 meV per atom above another structure of this formula, in space group P2_1/c."]}, "run_times": {"this_property": ["Our DFT code, r²SCAN single point with density of states (42 atoms, 4×4×4 k-mesh, 8×8×8 k-mesh for the density of states): 82 s on 16 vCPUs (AMD EPYC)."]}}